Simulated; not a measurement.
{"formula": "CdSn2F6", "space_group": "P-1", "property": "relaxed structure and formation energy", "method": {"name": "r²SCAN+rVV10", "program": "dft", "known_error": "On layered crystals in our tests, it missed measured formation enthalpies by 0.08 eV per atom and volumes by 1.9% on average; but in 131 F-rich crystals, r²SCAN+rVV10, mostly without a U, made every volume smaller than the measured one, by 6% on average. Its competing phases and elements may have used any of our builds. Put on one zero, their energies agreed within 0.13 meV per atom in nine of ten, but about one magnetic run in fifty ended in another state."}, "notes": ["A learned potential took the relaxation's first steps, and DFT finished it. No distortion of lower symmetry was looked for, except any that an order of spins or orbitals brings, so the crystal may be unstable against one.", "The values with spin–orbit coupling rest on a further run, with no atom moved. All the others leave it out.", "The hull is built from a list of measured and predicted phases of these elements, in the same method. Most of those were relaxed by a learned potential and then loosely by DFT, which in a few left the potential's cell as it was.", "A label such as Sn1 counts that element's sites, in the structure's order.", "The formation energy is relative to hcp Cd, grey Sn and F₂ molecules.", "Our list of phases has no other structure of this formula, so none was compared.", "The gap of a halide in r²SCAN+rVV10 is typically 25 to 35% too narrow, by our tests."], "values": {"formation_energy_eV_per_atom": -2.471, "energy_above_hull_meV_per_atom": 3, "cohesive_energy_eV_per_atom": 3.98, "band_gap_eV": 3.18, "gap_is_direct": false, "least_direct_gap_eV": 3.23, "density_g_per_cm3": 5.44, "volume_Å3_per_atom": 15.72, "magnetic_order": "none", "formation_energy_with_spin_orbit_eV_per_atom": -2.463, "band_gap_with_spin_orbit_eV": 3.17, "least_direct_gap_with_spin_orbit_eV": 3.22, "dimensions_of_bonding": 2, "is_polar": false, "nearest_neighbours_Å": {"Sn–F": 2.06, "Cd–F": 2.26}, "neighbours": {"Cd": "8 F at 2.26 to 2.41 Å [CdF₈ triangular dodecahedron]", "Sn1": "5 F (3 at 2.07 to 2.15 and 2 at 2.49 to 2.60 Å)", "Sn2": "5 F at 2.06 to 2.63 Å", "F1": "2 Sn at 2.16 and 2.41 Å and 1 Cd at 2.39 Å", "F2, F3 and F6": "1 Sn at 2.07 to 2.15 Å and 2 Cd at 2.26 to 2.41 Å", "F4": "2 Sn at 2.09 and 2.60 Å and 1 Cd at 2.29 Å", "F5": "3 Sn (1 at 2.06, 1 at 2.49 and 1 at 2.63 Å)"}, "shortest_distances_of_other_pairs_Å": {"Cd–Sn": 3.45, "Cd–Cd": 3.78, "Sn–Sn": 3.79}, "lowest_mixture_of_other_formulas": [{"formula": "SnF2", "space_group": "Pbcn", "share_of_atoms": 0.667, "formation_energy_eV_per_atom": -2.446, "structure_is_from": "our own calculations"}, {"formula": "CdF2", "space_group": "Fm-3m", "share_of_atoms": 0.333, "formation_energy_eV_per_atom": -2.529, "structure_is_from": "the Materials Project"}], "energy_above_that_mixture_meV_per_atom": 3}, "structure": {"cell": {"a": 4.33, "b": 7.083, "c": 9.572, "alpha": 99.58, "beta": 101.15, "gamma": 92.99}, "sites": [["Cd", "2i", 0.1063, 0.2455, 0.4515], ["Sn", "2i", 0.1286, 0.7088, 0.2207], ["Sn", "2i", 0.4882, 0.2367, 0.1356], ["F", "2i", 0.0224, 0.8213, 0.8071], ["F", "2i", 0.1139, 0.538, 0.3856], ["F", "2i", 0.1494, 0.9247, 0.3974], ["F", "2i", 0.3937, 0.2893, 0.6835], ["F", "2i", 0.4161, 0.9432, 0.1137], ["F", "2i", 0.4372, 0.7624, 0.6399]], "relaxed_in": "r²SCAN+rVV10", "before_relaxation": {"source": "a guess, made by putting other elements into another crystal's structure, and relaxing or resizing it with learned potentials", "space_group": "P-1", "cell": {"a": 4.372, "b": 7.148, "c": 9.724, "alpha": 99.25, "beta": 100.84, "gamma": 92.56}, "sites": [["Cd", "2i", 0.1048, 0.2459, 0.4513], ["Sn", "2i", 0.1361, 0.7094, 0.2268], ["Sn", "2i", 0.4826, 0.2319, 0.1388], ["F", "2i", 0.0247, 0.8152, 0.803], ["F", "2i", 0.1198, 0.54, 0.3903], ["F", "2i", 0.1474, 0.9245, 0.3995], ["F", "2i", 0.3899, 0.2887, 0.6806], ["F", "2i", 0.4147, 0.9412, 0.1151], ["F", "2i", 0.4421, 0.7681, 0.6401]]}}, "notes_on_the_results": {"notes": ["Through its 8 F, Cd shares a face with 1 Sn, edges with 2 Cd and 2 Sn, and corners with 2 Cd and 3 Sn. Through its 5 F, Sn1 shares a face with 1 Cd, and corners with 3 Cd and 4 Sn (Sn–F–Sn 108 to 137°). Through its 5 F, Sn2 shares edges with 2 Cd and 1 Sn, and corners with 4 Sn (Sn–F–Sn 108 to 142°).", "The strongest bonds, judged by their lengths, form layers, and the shortest contact between those is Sn–F at 2.63 Å.", "The SnF₂ in the mixture lies 5 meV per atom below a measured form, which is in space group C2/c (COD 1523455).", "The relaxed crystal is itself among the listed phases, one built by analogy with a form of CaSn₂F₆.", "No moments survive from a start with parallel spins.", "The band gap is indirect, from the zone-boundary point k = (0, 0, 0.5) to Γ. The least direct gap lies at Γ. Here k is in the reciprocal axes of the conventional cell."]}, "run_times": {"relaxation_and_ground_state": ["The learned potential PET-MAD, first guess at the structure, which DFT may not use (18 atoms): 11 s on 4 vCPUs (AMD EPYC).", "r²SCAN+rVV10 single point (18 atoms, 36 k-points, spin-polarised): 10 s on 16 vCPUs (Intel Xeon).", "r²SCAN+rVV10 single point (18 atoms, 24 k-points): 13 s on 4 vCPUs (Intel Xeon).", "r²SCAN+rVV10 relaxation, 2 runs (18 atoms): 18 s (162 k-points, 2 steps) and 26 s (36 k-points, 8 steps) on 16 vCPUs (Intel Xeon).", "r²SCAN+rVV10 single point with band energies, 2 runs (18 atoms, 36 k-points): 8 s (bands at 15 k-points) and 17 s (bands at 147 k-points) on 16 vCPUs (Intel Xeon).", "r²SCAN+rVV10+SOC single point with band energies (18 atoms, 24 k-points, bands at 15 k-points): 12 s on 16 vCPUs (AMD EPYC).", "Together these used 26 vCPU-minutes."]}}